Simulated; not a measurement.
{"formula": "VSbO2Cl", "space_group": "P2_1/m", "property": "magnetic ground state among collinear orders", "method": {"name": "r²SCAN+U (U = 1 eV on V)", "program": "dft", "known_error": "On oxides and halides with a U in our tests, it told rightly whether a magnet has a net moment or is an antiferromagnet in 158 of 184, missed measured ordered moments by 0.3 μB on average, and gave an order to 10 of 11 that really have none. Its competing phases and elements may have used any of our builds. Put on one zero, their energies agreed within 0.13 meV per atom in nine of ten, but about one magnetic run in fifty ended in another state."}, "notes": ["The moments are spins alone, and a site's is that within a sphere whose radius is about 0.4 of its atom's shortest bond.", "The values with spin–orbit coupling rest on a further run, with no atom moved and the spins started along c. All the others leave it out.", "In our tests on oxides, the gap in r²SCAN with a U missed measured ones by 0.5 eV on average, and was about as often too wide as too narrow."], "caution": "Some of these results are doubtful; see the notes after them.", "structure": {"cell": {"a": 5.127, "b": 4.22, "c": 7.383, "beta": 94.45}, "sites": [["V", "2e", 0.0261, 0.25, 0.3741], ["Sb", "2e", 0.2241, 0.25, 0.9046], ["O", "2e", 0.0136, 0.25, 0.6652], ["O", "2e", 0.932, 0.25, 0.0842], ["Cl", "2e", 0.5043, 0.25, 0.3301]], "relaxed_in": "r²SCAN+U (U = 1 eV on V)", "starting_structure": "a calculated one from the Open Quantum Materials Database"}, "values": {"magnetic_order": "antiferromagnetic", "kind_of_order_is_decided_in_this_method": true, "net_moment_μB_per_formula_unit": 0.0, "site_moments_μB": {"V": [2.2, -2.2]}, "with_spin_orbit": {"sizes_of_spin_moments_μB": {"V": 2.2}}, "without_it_on_the_same_k_points": {"sizes_of_spin_moments_μB": {"V": 2.2}}, "list_of_orders": [{"order": "the ground state's order (spins opposed in all of the V–V pairs at 2.84 Å, none at 4.22 Å, none at 5.13 Å and all at 5.90 Å)", "energy_meV_per_magnetic_atom": -219}, {"order": "spins opposed in all of the V–V pairs at 2.84 Å, none at 4.22 Å, none at 5.13 Å and none at 5.90 Å", "energy_meV_per_magnetic_atom": -219}, {"order": "spins opposed in all of the V–V pairs at 2.84 Å, none at 4.22 Å, all at 5.13 Å and none at 5.90 Å", "energy_meV_per_magnetic_atom": -218}, {"order": "spins opposed in all of the V–V pairs at 2.84 Å, none at 4.22 Å, all at 5.13 Å and all at 5.90 Å", "energy_meV_per_magnetic_atom": -218}, {"order": "spins opposed in half of the V–V pairs at 2.84 Å, all at 4.22 Å, all at 5.13 Å and half at 5.90 Å", "energy_meV_per_magnetic_atom": -121}, {"order": "parallel spins", "energy_meV_per_magnetic_atom": 0}]}, "ground_state": {"method": "r²SCAN+U", "program": "dft", "energy_above_hull_meV_per_atom": 190}, "notes_on_the_results": {"notes": ["By their coarse meshes of k-points, the list's energies can be several meV off.", "Spins are opposed in all of the V–V pairs at 2.84 Å. The spins form alternating (010) layers, 2.1 Å apart. The pairs that O or Cl bridges at over 140° are V–O–V at 4.22 Å (162°), all parallel; and V–Cl–V at 5.13 Å (166°), all parallel.", "This is the lowest state found from 27 collinear starts. The list's distances and energies, per V, are from rougher runs with fewer k-points, on one structure close to the final one. With the two compared states relaxed and with the full k-points, this state lies 163 meV per V below parallel spins. The list leaves out further states, from −3.1 up."]}}